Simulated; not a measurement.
{"formula": "LiPb2GaCl6", "space_group": "R3", "property": "refractive index and optical absorption", "method": {"name": "r²SCAN+rVV10 by independent particles, moved to HSE06's gap, without excitons, local fields, phonons or spin–orbit coupling", "program": "dft", "known_error": "In our tests on 54 crystals with direct gaps over 1.2 eV, it missed the refractive index measured below the gap by 3% on average, while Abbe numbers were about a quarter too high, and absorption near the edge was often only half the measured."}, "notes": ["If p, d or f levels of Pb form a band edge, spin–orbit coupling mixes them, which can brighten a weak or forbidden transition, though not one that parity forbids.", "The onsets share the error of HSE06's gap. In our tests on 56 compounds of Tl, Pb or Bi, HSE06 without spin–orbit coupling missed the measured gap by 0.5 eV on average, and was usually too wide.", "If this is a halide perovskite, its gap with the coupling is far too narrow: in our tests by 0.5 eV with germanium, and in static cubic cells by 1.1 to 2.1 with tin and 1.5 with lead.", "Coordinates of k are in the reciprocal axes of the conventional cell.", "The remaining notes are on the crystal's structure and ground state.", "Without spin–orbit coupling, the gap in r²SCAN+rVV10 of a halide of Tl or Pb is typically about 10% too narrow.", "With spin–orbit coupling a gap in r²SCAN+rVV10 is usually too narrow, so it needn't be nearer the real one than the gap without."], "caution": "Some of these results are doubtful; see the notes after them.", "values": {"refractive_index_at_long_wavelengths": 2.02, "electronic_permittivity": 4.08, "refractive_index_at_589_nm": 2.1, "refractive_index_at_589_nm_by_polarisation": {"across c": 2.1, "along c": 2.08}, "birefringence_at_long_wavelengths": 0.022, "birefringence_at_589_nm": 0.022, "abbe_number": 18, "onset_of_direct_absorption_at_1_per_μm_eV": 3.88, "onset_above_band_gap_eV": 0.15, "onset_of_direct_absorption_at_10_per_μm_eV": 3.94, "direct_absorption_at_589_nm_per_μm": 0, "efficiency_of_an_ideal_solar_cell_0.5_μm_thick_by_direct_absorption_percent": 0.1}, "structure": {"cell": {"a": 7.092, "c": 19.123}, "sites": [["Li", "3a", 0, 0, 0], ["Pb", "3a", 0, 0, 0.1989], ["Pb", "3a", 0, 0, 0.6886], ["Ga", "3a", 0, 0, 0.4912], ["Cl", "9b", 0.0065, 0.7156, 0.0906], ["Cl", "9b", 0.0398, 0.3478, 0.5995]], "relaxed_in": "r²SCAN+rVV10", "starting_structure": "a calculated one from the Alexandria database"}, "ground_state": {"method": "r²SCAN+rVV10", "program": "dft", "energy_above_hull_meV_per_atom": 118, "magnetic_order": "none"}, "notes_on_the_results": {"notes": ["Every transition is moved up by 0.52 eV, which makes the least direct gap 3.88 eV, as in HSE06. The band gap in HSE06 is 3.72 eV, and without phonons nothing is absorbed between the two.", "The transition across r²SCAN+rVV10's least direct gap, at a point near k = (0.52, −0.45, 1.03), is weak: its Kane energy 2|p|²/m is 0.33 eV, as a mean over polarisations (0.05 across c and 0.87 along c). The first transition at that point whose mean Kane energy is 1 eV or more lies 1.01 eV higher. But absorption is strong just above that gap, so the transition across the least direct gap doesn't describe the edge.", "The polarisations' onsets lie close together: their spread, from where one reaches 1 per μm to where all do, is 0.01 eV.", "Up to 11 eV, the mean ε₂, smoothed by 0.1 eV, has peaks of 1.1 at 4.0 eV, 4.6 at 5.2 eV and 9.2 at 6.2 eV.", "Spin–orbit coupling, which is left out, narrows the least direct gap by 0.82 eV, and may move the onsets by as much. A solar cell's efficiency could be far from this one."]}, "run_times": {"this_property": ["HSE06 single point with band energies (10 atoms, 25 k-points, bands at 5 k-points): 26 s on 16 vCPUs (Intel Xeon).", "r²SCAN+rVV10 single point with independent-particle optics (10 atoms, 4×4×4 k-mesh, 93 bands, k·p interpolation between the k-points): 51 s on 4 vCPUs (Intel Xeon).", "r²SCAN+rVV10 single point with independent-particle optics (10 atoms, 4×4×4 k-mesh, 1 k-point for the optics, 22 empty bands): 82 s on 4 vCPUs (Intel Xeon).", "Together these used 16 vCPU-minutes."]}}